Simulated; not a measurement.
{"material": "amorphous Si₁O₀.₈N₀.₈ on monolayer WS₂", "family": "amorphous insulators on monolayer channels", "design": {"channel": "WS2", "host": "Si", "guest": null, "share": 0.5, "nitrogen": 0.5}, "what": "one periodic stack of amorphous Si₁O₀.₈N₀.₈ and monolayer WS₂, with two interfaces", "formula": "W12H8N44O44S24Si53", "method": "A stack is periodic, with one perfect trigonal prismatic sheet of 12 formula units between the two faces of a film of the insulator. The film was melted and quenched alone by the learned potential PET-MAD, with every mass set to 25 u, and four hydrogens on each face, which extra anions balance (two H₂O in an oxide). Restraints kept it within 21 Å, the anions apart, and each hydrogen on an anion near its face. That potential, with D3's dispersion, laid the sheet on the film and set the stack's height. Then r²SCAN+rVV10 relaxed its atoms for up to about eight steps at Γ, and r²SCAN at one other k-point lined up the sheet and the film's middle by the potentials at their atoms. The insulator's edges are medians over 5 cells of the glass alone, which PET-MAD quenched and r²SCAN relaxed. They are from PBE0 with 1/ε∞ of exact exchange, in one snapshot of PET-MAD's zero-point and 300 K vibrations. The sheet is cut from the 2H crystal, as r²SCAN+rVV10 relaxes that. Its edges are the free sheet's in HSE06, each moved as spin–orbit coupling moves r²SCAN's. The code is our DFT code, but for the crystal, the spin–orbit shifts and the glass's ε∞, which are VASP's.", "check_against_measurements": {"summary": "This method failed its check, against 20 barriers for holes by photoemission on MoS₂ and WS₂ of one or more layers. A change of insulator was 1.31 eV off (root mean square), where 0.5 was allowed and predicting no change gives 1.28. The values were 1.0 eV off, and the worst, one each of TiO₂ and ZnO, 2.5 eV. Three changes of channel on silica were 0.95 eV off, against 0.57. Six conduction edges by internal photoemission were from 0.4 eV too low to 1.4 eV too high. These figures are from before hydrogen was tethered to the anions in the melt. The channel's gap, which the barrier for electrons subtracts, is unchecked, as are the density, the permittivity and the bonds.", "properties": {}}, "caveats": ["The barriers rest on the dipoles of the film's faces, which the potential and the assumed amount of hydrogen set, and the standard errors leave that out. The potential feels no long-range field, and nothing keeps a film unpolarised. So a stack's barriers are for the film's middle, between faces whose own can differ by 2 eV. An insulator that is grown on a sheet may meet it quite differently, and its screening of the sheet's gap isn't included.", "A stack has a gap if r²SCAN gives it over 0.3 eV at its one k-point. The others are averaged in, and the mean is unsound if they are the majority.", "By our own rule, a cell is partly crystallised if its cations' strongest Bragg peak is over half a perfect crystal's. Glassy ones have 0.15 to 0.4 of it, and some lie between.", "The hybrid's gaps of these glasses can miss those of real films by about 2 eV either way. Silica's is 9.9 eV against a measured 8.9 (Afanas'ev and Stesmans, 2000).", "The quick quench leaves defects in some films, such as molecules of water, or silicon with under four anions."], "against_photoemission": "This very pair wasn't compared. In the check's SiO₂ on monolayer WS₂, the barrier for holes is 0.97 eV above one group's measured value. In the check's SiO₂ on multilayer WS₂, the insulator's conduction edge over the channel's valence edge is 0.59 eV above one group's measured value, and the barrier for holes is 0.85 eV above one group's measured value. Nitrogen moves the valence edge, and this design may miss by another amount.", "this_stack": {"electron_barrier_ev": 2.154, "hole_barrier_ev": 2.184, "r2scan_gap_at_one_k_point_ev": 1.784}, "mean_of_all_stacks": {"electron_barrier_ev": 2.392, "hole_barrier_ev": 1.946, "percent_with_a_gap": 81.25}, "partly_crystallised": false, "strongest_bragg_peak_of_the_cations": 0.159, "closest_pair_across_without_hydrogen": {"atoms": "S–O", "angstrom": 2.82}, "hydrogens_on_no_anion": 0, "oxygens_with_two_or_more_hydrogens": 0, "silicons_with_under_four_anions": 3, "quench_ps": 13.8, "structure_from_learned_potential": {"lattice_angstrom": [[10.97, 0.0, 0.0], [-5.485, 9.5, 0.0], [0.0, 0.0, 26.95]], "sites_fractional": [["W", 0.18, 0.6546, 0.0526], ["S", 0.847, 0.3216, 0.9955], ["S", 0.8472, 0.3208, 0.1104], ["W", 0.3474, 0.9886, 0.0527], ["S", 0.012, 0.6552, 0.9954], ["S", 0.0143, 0.6544, 0.1113], ["W", 0.1815, 0.1557, 0.053], ["S", 0.8494, 0.8246, 0.9975], ["S", 0.8477, 0.822, 0.1121], ["W", 0.3474, 0.4879, 0.0526], ["S", 0.0136, 0.154, 0.9953], ["S", 0.0166, 0.1575, 0.1115], ["W", 0.514, 0.8217, 0.0531], ["S", 0.1806, 0.4881, 0.9945], ["S", 0.1803, 0.4875, 0.11], ["W", 0.5141, 0.3213, 0.0526], ["S", 0.1795, 0.9878, 0.9952], ["S", 0.182, 0.99, 0.1112], ["W", 0.681, 0.6552, 0.0539], ["S", 0.3473, 0.3217, 0.9944], ["S", 0.3488, 0.3224, 0.1101], ["W", 0.8478, 0.9899, 0.0543], ["S", 0.5157, 0.6557, 0.9952], ["S", 0.5125, 0.654, 0.1111], ["W", 0.6795, 0.1538, 0.053], ["S", 0.3475, 0.8216, 0.9947], ["S", 0.3465, 0.8215, 0.1105], ["W", 0.8469, 0.4884, 0.0535], ["S", 0.5142, 0.1549, 0.9945], ["S", 0.5132, 0.1551, 0.1108], ["W", 0.0149, 0.8222, 0.054], ["S", 0.6814, 0.4891, 0.9957], ["S", 0.68, 0.4878, 0.1114], ["W", 0.0143, 0.3211, 0.0527], ["S", 0.6817, 0.9881, 0.9954], ["S", 0.6794, 0.9884, 0.1115], ["Si", 0.1076, 0.9925, 0.8346], ["Si", 0.6071, 0.3432, 0.6546], ["O", 0.9451, 0.8944, 0.8531], ["Si", 0.3156, 0.5894, 0.3765], ["N", 0.5887, 0.7503, 0.3795], ["N", 0.9529, 0.4262, 0.8016], ["Si", 0.1002, 0.8185, 0.6325], ["O", 0.7453, 0.681, 0.9083], ["Si", 0.3358, 0.3275, 0.635], ["O", 0.4946, 0.8823, 0.4873], ["Si", 0.1556, 0.056, 0.2971], ["N", 0.899, 0.7838, 0.456], ["Si", 0.0079, 0.0892, 0.385], ["N", 0.9199, 0.1802, 0.5822], ["Si", 0.7441, 0.6561, 0.4875], ["N", 0.4002, 0.7668, 0.5801], ["O", 0.6049, 0.3993, 0.2983], ["N", 0.1616, 0.2551, 0.5165], ["Si", 0.3431, 0.5472, 0.7138], ["O", 0.949, 0.0216, 0.7077], ["Si", 0.4894, 0.5542, 0.8111], ["Si", 0.8104, 0.2003, 0.404], ["Si", 0.2894, 0.8469, 0.8381], ["O", 0.1317, 0.3058, 0.8003], ["O", 0.7182, 0.477, 0.6219], ["O", 0.0211, 0.6927, 0.765], ["N", 0.7143, 0.9396, 0.7679], ["Si", 0.0444, 0.723, 0.3153], ["N", 0.0684, 0.087, 0.4424], ["Si", 0.3533, 0.7984, 0.6401], ["O", 0.8768, 0.4484, 0.2156], ["Si", 0.2222, 0.1754, 0.4773], ["O", 0.3979, 0.503, 0.3924], ["Si", 0.8853, 0.8168, 0.5747], ["Si", 0.4079, 0.6314, 0.6058], ["O", 0.9461, 0.4484, 0.6289], ["N", 0.1103, 0.6305, 0.2822], ["Si", 0.0968, 0.8469, 0.7401], ["O", 0.1154, 0.8907, 0.2996], ["O", 0.2706, 0.3471, 0.2019], ["O", 0.0538, 0.5783, 0.466], ["Si", 0.038, 0.3542, 0.3342], ["O", 0.9183, 0.227, 0.7391], ["N", 0.7169, 0.5937, 0.3767], ["Si", 0.0086, 0.6013, 0.8138], ["N", 0.8733, 0.6115, 0.2921], ["O", 0.6998, 0.195, 0.3602], ["O", 0.8035, 0.5375, 0.4629], ["O", 0.2134, 0.9731, 0.6096], ["N", 0.4439, 0.9783, 0.6476], ["N", 0.4494, 0.9453, 0.8149], ["O", 0.2639, 0.8857, 0.7398], ["Si", 0.7099, 0.5742, 0.3132], ["O", 0.6561, 0.9757, 0.5714], ["Si", 0.0312, 0.9395, 0.4778], ["O", 0.8698, 0.9359, 0.3727], ["O", 0.1878, 0.7401, 0.6464], ["N", 0.978, 0.9643, 0.5378], ["O", 0.7533, 0.6892, 0.546], ["N", 0.1618, 0.3881, 0.2876], ["N", 0.3839, 0.6678, 0.665], ["N", 0.8962, 0.6248, 0.8504], ["Si", 0.0469, 0.3629, 0.7668], ["Si", 0.9344, 0.5008, 0.2712], ["Si", 0.8137, 0.7252, 0.8534], ["O", 0.4635, 0.9571, 0.3814], ["O", 0.3951, 0.2506, 0.4844], ["N", 0.667, 0.6838, 0.816], ["N", 0.1855, 0.6741, 0.8377], ["N", 0.0255, 0.6857, 0.3806], ["N", 0.6418, 0.9387, 0.318], ["Si", 0.5696, 0.6035, 0.4079], ["N", 0.3707, 0.6618, 0.3177], ["O", 0.6646, 0.2337, 0.6537], ["O", 0.2956, 0.6984, 0.4155], ["O", 0.3965, 0.1524, 0.7643], ["Si", 0.5031, 0.9231, 0.5454], ["O", 0.5874, 0.3797, 0.7115], ["Si", 0.2284, 0.3723, 0.563], ["Si", 0.2377, 0.5773, 0.2748], ["N", 0.5876, 0.6043, 0.4679], ["N", 0.57, 0.064, 0.7373], ["Si", 0.6055, 0.0772, 0.6757], ["O", 0.5039, 0.1104, 0.2978], ["N", 0.1787, 0.2348, 0.6072], ["N", 0.8463, 0.3127, 0.4479], ["N", 0.963, 0.7162, 0.594], ["O", 0.1779, 0.485, 0.7332], ["N", 0.9538, 0.2061, 0.3703], ["O", 0.7753, 0.3517, 0.8839], ["N", 0.845, 0.8988, 0.6207], ["Si", 0.4798, 0.2425, 0.2936], ["N", 0.7366, 0.0413, 0.6684], ["Si", 0.121, 0.6127, 0.4108], ["Si", 0.2051, 0.2795, 0.2525], ["N", 0.0291, 0.8445, 0.6843], ["N", 0.4671, 0.637, 0.7594], ["Si", 0.3894, 0.0955, 0.4956], ["Si", 0.5378, 0.9821, 0.437], ["Si", 0.2733, 0.3214, 0.8258], ["Si", 0.3847, 0.0701, 0.6086], ["Si", 0.6249, 0.0157, 0.7904], ["Si", 0.0468, 0.1343, 0.5626], ["N", 0.436, 0.2449, 0.6303], ["N", 0.1327, 0.4897, 0.3745], ["Si", 0.5505, 0.7508, 0.3171], ["Si", 0.5262, 0.3169, 0.7663], ["N", 0.8778, 0.4332, 0.5445], ["O", 0.0991, 0.9677, 0.7754], ["N", 0.7093, 0.0235, 0.4231], ["N", 0.4429, 0.0477, 0.5512], ["Si", 0.8791, 0.8635, 0.6821], ["Si", 0.9617, 0.3612, 0.5804], ["O", 0.3507, 0.4858, 0.8517], ["Si", 0.7147, 0.9198, 0.3766], ["O", 0.6611, 0.3354, 0.7975], ["Si", 0.7885, 0.0238, 0.6096], ["N", 0.3185, 0.2031, 0.2817], ["O", 0.9125, 0.3702, 0.3059], ["Si", 0.8721, 0.6563, 0.4113], ["N", 0.6304, 0.6644, 0.2879], ["Si", 0.5781, 0.0471, 0.3371], ["O", 0.7334, 0.1495, 0.8234], ["O", 0.1331, 0.4473, 0.568], ["O", 0.0766, 0.1095, 0.2584], ["O", 0.2076, 0.9256, 0.8541], ["Si", 0.41, 0.0148, 0.7598], ["Si", 0.8328, 0.0613, 0.7225], ["O", 0.1355, 0.1013, 0.3517], ["Si", 0.8927, 0.4503, 0.4807], ["Si", 0.8739, 0.5276, 0.5966], ["N", 0.3056, 0.612, 0.2169], ["N", 0.4354, 0.3813, 0.7962], ["O", 0.504, 0.1026, 0.4566], ["Si", 0.7809, 0.316, 0.8257], ["Si", 0.6575, 0.758, 0.7575], ["O", 0.3476, 0.4115, 0.6871], ["O", 0.2021, 0.1595, 0.8493], ["N", 0.2094, 0.0069, 0.489], ["N", 0.7409, 0.74, 0.7106], ["N", 0.3919, 0.4786, 0.5896], ["H", 0.611, 0.6476, 0.2509], ["H", 0.3064, 0.5285, 0.1999], ["H", 0.2867, 0.672, 0.1934], ["H", 0.8871, 0.3741, 0.2008], ["H", 0.2304, 0.612, 0.8365], ["H", 0.673, 0.7011, 0.9185], ["H", 0.798, 0.3051, 0.9097], ["H", 0.8642, 0.561, 0.8808]]}, "structure_after_r2scan": {"lattice_angstrom": [[10.97, 0.0, 0.0], [-5.485, 9.5, 0.0], [0.0, 0.0, 26.95]], "sites_fractional": [["W", 0.215, 0.6546, 0.0527], ["S", 0.8819, 0.3215, 0.9952], ["S", 0.8822, 0.3208, 0.1107], ["W", 0.3822, 0.9891, 0.0531], ["S", 0.0483, 0.6561, 0.995], ["S", 0.0494, 0.6542, 0.1118], ["W", 0.2161, 0.1559, 0.0535], ["S", 0.8848, 0.824, 0.9967], ["S", 0.8826, 0.8223, 0.1125], ["W", 0.3816, 0.4874, 0.0532], ["S", 0.0489, 0.1541, 0.995], ["S", 0.0503, 0.1566, 0.1121], ["W", 0.5487, 0.8221, 0.0535], ["S", 0.2155, 0.4879, 0.9944], ["S", 0.2145, 0.4874, 0.1105], ["W", 0.5492, 0.3222, 0.0528], ["S", 0.2148, 0.9883, 0.9953], ["S", 0.2169, 0.9899, 0.112], ["W", 0.7163, 0.6557, 0.0538], ["S", 0.382, 0.3215, 0.9946], ["S", 0.3837, 0.3222, 0.1113], ["W", 0.883, 0.9895, 0.0541], ["S", 0.5487, 0.6554, 0.9959], ["S", 0.5479, 0.6545, 0.1117], ["W", 0.7145, 0.1541, 0.0531], ["S", 0.3823, 0.8223, 0.9947], ["S", 0.3814, 0.8219, 0.111], ["W", 0.8821, 0.489, 0.0534], ["S", 0.5486, 0.155, 0.9946], ["S", 0.5489, 0.1557, 0.1113], ["W", 0.0497, 0.8223, 0.0542], ["S", 0.7163, 0.49, 0.9952], ["S", 0.7152, 0.4881, 0.1117], ["W", 0.0494, 0.3211, 0.0528], ["S", 0.7162, 0.9878, 0.9952], ["S", 0.7149, 0.9886, 0.1119], ["Si", 0.0999, 0.9927, 0.8338], ["Si", 0.5995, 0.3436, 0.6548], ["O", 0.9369, 0.8939, 0.8515], ["Si", 0.3069, 0.5896, 0.3769], ["N", 0.5821, 0.7504, 0.3795], ["N", 0.9442, 0.4274, 0.8013], ["Si", 0.0927, 0.819, 0.6324], ["O", 0.7374, 0.6872, 0.9087], ["Si", 0.3271, 0.3277, 0.6346], ["O", 0.4862, 0.884, 0.4874], ["Si", 0.146, 0.0568, 0.2963], ["N", 0.8919, 0.7827, 0.4558], ["Si", 0.0006, 0.0898, 0.3848], ["N", 0.9124, 0.1806, 0.5827], ["Si", 0.7366, 0.655, 0.4871], ["N", 0.3924, 0.7687, 0.5801], ["O", 0.5953, 0.3986, 0.2975], ["N", 0.1529, 0.2561, 0.5157], ["Si", 0.3337, 0.5475, 0.7132], ["O", 0.9402, 0.0206, 0.7074], ["Si", 0.48, 0.5537, 0.8106], ["Si", 0.803, 0.2012, 0.4039], ["Si", 0.2823, 0.8458, 0.8393], ["O", 0.1228, 0.3074, 0.8009], ["O", 0.7112, 0.4779, 0.6224], ["O", 0.0143, 0.6973, 0.7669], ["N", 0.7058, 0.94, 0.7678], ["Si", 0.0358, 0.7229, 0.3143], ["N", 0.0627, 0.086, 0.4418], ["Si", 0.3456, 0.7991, 0.6401], ["O", 0.8653, 0.442, 0.2158], ["Si", 0.2146, 0.176, 0.4773], ["O", 0.3895, 0.5033, 0.3927], ["Si", 0.8772, 0.817, 0.5742], ["Si", 0.399, 0.6318, 0.6049], ["O", 0.9383, 0.4484, 0.6291], ["N", 0.1011, 0.6299, 0.2811], ["Si", 0.0899, 0.8486, 0.7398], ["O", 0.1064, 0.8913, 0.2991], ["O", 0.2557, 0.3414, 0.1996], ["O", 0.0446, 0.5799, 0.4658], ["Si", 0.0303, 0.3544, 0.3337], ["O", 0.9109, 0.2269, 0.7392], ["N", 0.7083, 0.5925, 0.3763], ["Si", 0.0004, 0.6026, 0.815], ["N", 0.8642, 0.6105, 0.2916], ["O", 0.6913, 0.196, 0.3606], ["O", 0.7936, 0.5366, 0.463], ["O", 0.2058, 0.9748, 0.6104], ["N", 0.4363, 0.9791, 0.648], ["N", 0.4407, 0.9434, 0.8144], ["O", 0.2565, 0.8864, 0.7383], ["Si", 0.7002, 0.5729, 0.3127], ["O", 0.6482, 0.976, 0.5713], ["Si", 0.0245, 0.9386, 0.4774], ["O", 0.862, 0.9366, 0.3728], ["O", 0.1799, 0.7403, 0.6461], ["N", 0.9709, 0.9641, 0.5373], ["O", 0.7461, 0.6885, 0.5456], ["N", 0.154, 0.388, 0.2871], ["N", 0.3753, 0.6673, 0.6644], ["N", 0.885, 0.6234, 0.8512], ["Si", 0.0382, 0.364, 0.7668], ["Si", 0.925, 0.4998, 0.271], ["Si", 0.8045, 0.7255, 0.8534], ["O", 0.455, 0.9588, 0.3819], ["O", 0.387, 0.251, 0.486], ["N", 0.657, 0.6838, 0.816], ["N", 0.1756, 0.6728, 0.8392], ["N", 0.0174, 0.6855, 0.3798], ["N", 0.632, 0.9389, 0.3185], ["Si", 0.5616, 0.6027, 0.4077], ["N", 0.3618, 0.6622, 0.3183], ["O", 0.6572, 0.2343, 0.6537], ["O", 0.2866, 0.6972, 0.4163], ["O", 0.3894, 0.1516, 0.7648], ["Si", 0.4949, 0.9245, 0.5455], ["O", 0.581, 0.38, 0.7119], ["Si", 0.2206, 0.3722, 0.5625], ["Si", 0.2299, 0.5772, 0.2751], ["N", 0.58, 0.6036, 0.4677], ["N", 0.5624, 0.0648, 0.7373], ["Si", 0.5981, 0.0779, 0.6757], ["O", 0.4934, 0.1102, 0.2983], ["N", 0.1711, 0.2335, 0.6064], ["N", 0.8393, 0.3133, 0.4479], ["N", 0.9555, 0.7169, 0.594], ["O", 0.169, 0.4856, 0.7331], ["N", 0.9457, 0.2063, 0.37], ["O", 0.7703, 0.3513, 0.8845], ["N", 0.8359, 0.8979, 0.6204], ["Si", 0.4691, 0.2421, 0.2931], ["N", 0.7287, 0.0412, 0.6684], ["Si", 0.1121, 0.6128, 0.4105], ["Si", 0.1949, 0.2781, 0.2512], ["N", 0.0195, 0.8423, 0.6842], ["N", 0.4582, 0.6361, 0.7589], ["Si", 0.3822, 0.0963, 0.4959], ["Si", 0.5303, 0.9842, 0.4371], ["Si", 0.2646, 0.3209, 0.8254], ["Si", 0.3772, 0.071, 0.609], ["Si", 0.6164, 0.0163, 0.7904], ["Si", 0.0384, 0.1339, 0.5618], ["N", 0.4284, 0.2456, 0.6308], ["N", 0.1242, 0.4903, 0.3741], ["Si", 0.5417, 0.7507, 0.3173], ["Si", 0.5179, 0.3162, 0.7664], ["N", 0.8708, 0.4345, 0.5444], ["O", 0.0938, 0.9715, 0.7745], ["N", 0.7012, 0.0244, 0.423], ["N", 0.4356, 0.0492, 0.5517], ["Si", 0.8702, 0.8623, 0.6816], ["Si", 0.9542, 0.3618, 0.5805], ["O", 0.3435, 0.4851, 0.8518], ["Si", 0.7067, 0.9204, 0.3765], ["O", 0.6519, 0.3376, 0.799], ["Si", 0.7805, 0.0239, 0.6096], ["N", 0.3083, 0.203, 0.28], ["O", 0.9041, 0.3699, 0.3059], ["Si", 0.8642, 0.6564, 0.4103], ["N", 0.6197, 0.6626, 0.2879], ["Si", 0.5692, 0.0483, 0.3372], ["O", 0.7252, 0.1506, 0.8232], ["O", 0.1256, 0.4474, 0.5682], ["O", 0.0646, 0.1084, 0.2579], ["O", 0.1988, 0.9249, 0.8531], ["Si", 0.4017, 0.0135, 0.7595], ["Si", 0.825, 0.0611, 0.7225], ["O", 0.1277, 0.1029, 0.351], ["Si", 0.8838, 0.4512, 0.4804], ["Si", 0.8666, 0.5283, 0.5967], ["N", 0.3041, 0.616, 0.2179], ["N", 0.4253, 0.3809, 0.795], ["O", 0.4975, 0.1054, 0.4568], ["Si", 0.773, 0.3171, 0.8258], ["Si", 0.6481, 0.7582, 0.7573], ["O", 0.338, 0.4113, 0.6868], ["O", 0.1927, 0.1597, 0.8493], ["N", 0.203, 0.0072, 0.4889], ["N", 0.7324, 0.7404, 0.7108], ["N", 0.3831, 0.478, 0.5893], ["H", 0.5957, 0.6422, 0.2513], ["H", 0.3001, 0.5304, 0.2009], ["H", 0.2784, 0.6718, 0.1948], ["H", 0.8693, 0.3606, 0.2047], ["H", 0.2168, 0.6078, 0.8406], ["H", 0.6551, 0.6937, 0.9161], ["H", 0.8012, 0.3076, 0.9087], ["H", 0.8506, 0.5587, 0.8814]]}, "definitions": "The barrier for holes is the channel's valence edge less the insulator's, and that for electrons is the insulator's conduction edge less the channel's. By our own rule, the glass's valence edge passes over one filled level for every 20 anions, which in oxides usually puts it 0.2 to 0.7 eV under the highest, and with nitrogen can put it further. Its conduction edge passes over up to as many empty levels that are spread over fewer than ten atoms.", "run_times": ["r²SCAN and HSE06 on the channel in our DFT code, 2 runs (3 to 12 atoms): 22 to 28 s each on 16 vCPUs (AMD EPYC, Intel Xeon).", "melt, quench and vibrations of the glass with PET-MAD, 6 runs (125 atoms): 1,807 to 3,124 s each on 4 vCPUs (AMD EPYC).", "r²SCAN relaxation of the glass in our DFT code, 5 runs (125 atoms): 89 to 434 s each on 16 vCPUs (AMD EPYC).", "levels of the glass in our DFT code, once with HSE06 and twice with dielectric-dependent PBE0, 5 runs (125 atoms): 281 to 481 s each on 16 vCPUs (AMD EPYC, Intel Xeon).", "r²SCAN relaxation of the glass in our DFT code, with no result: 279 s on 16 vCPUs (AMD EPYC).", "melt and quench of the film with PET-MAD, 16 runs (149 atoms): 1,593 to 3,053 s each on 4 vCPUs (AMD EPYC, Intel Xeon).", "relaxation of the sheet on the film with PET-MAD and D3, 16 runs (185 atoms): 352 to 789 s each on 4 vCPUs (AMD EPYC, Intel Xeon).", "r²SCAN+rVV10 relaxation of the stack in our DFT code, 16 runs (185 atoms): 47 to 224 s each on 16 vCPUs (AMD EPYC, Intel Xeon)."]}